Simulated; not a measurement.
{"formula": "TiNF", "space_group": "Pmmn", "property": "relaxed structure and formation energy", "method": {"name": "r²SCAN+rVV10", "program": "dft", "known_error": "On layered crystals in our tests, it missed measured formation enthalpies by 0.08 eV per atom and volumes by 1.9% on average; but in 131 F-rich crystals, r²SCAN+rVV10, mostly without a U, made every volume smaller than the measured one, by 6% on average. Its competing phases and elements may have used any of our builds. Put on one zero, their energies agreed within 0.13 meV per atom in nine of ten, but about one magnetic run in fifty ended in another state."}, "notes": ["A learned potential took the relaxation's first steps, and DFT finished it. No distortion of lower symmetry was looked for, except any that an order of spins or orbitals brings, so the crystal may be unstable against one.", "The hull is built from a list of measured and predicted phases of these elements, in the same method. Most of those were relaxed by a learned potential and then loosely by DFT, which in a few left the potential's cell as it was.", "In our tests the cohesive energies of 22 transition metals missed by 0.4 eV per atom on average, and a compound carries its elements' errors in proportion."], "caution": "Some of these results are doubtful; see the notes after them.", "structure": {"origin_choice": 2, "cell": {"a": 3.049, "b": 3.927, "c": 5.692}, "sites": [["Ti", "2a", 0.25, 0.25, 0.1435], ["N", "2b", 0.25, 0.75, 0.082], ["F", "2b", 0.25, 0.75, 0.6233]], "relaxed_in": "r²SCAN+rVV10", "before_relaxation": {"source": "a calculated one from the Alexandria database", "space_group": "Pmmn", "origin_choice": 2, "cell": {"a": 3.068, "b": 3.964, "c": 6.303}, "sites": [["Ti", "2a", 0.25, 0.25, 0.1295], ["N", "2b", 0.25, 0.75, 0.076], ["F", "2b", 0.25, 0.75, 0.6569]]}}, "values": {"formation_energy_eV_per_atom": -2.518, "energy_above_hull_meV_per_atom": 60, "cohesive_energy_eV_per_atom": 6.05, "band_gap_eV": 0.93, "gap_is_direct": true, "least_direct_gap_eV": 0.93, "density_g_per_cm3": 3.94, "volume_Å3_per_atom": 11.36, "magnetic_order": "none", "dimensions_of_bonding": 2, "is_polar": false, "nearest_neighbours_Å": {"Ti–N": 1.99, "Ti–F": 2.02}, "neighbours": {"Ti": "4 N at 1.99 Å and 2 F at 2.02 Å [TiN₄F₂ octahedron, angles 81 to 100°]", "N": "4 Ti at 1.99 Å", "F": "2 Ti at 2.02 Å (98° apart)"}, "shortest_distances_of_other_pairs_Å": {"Ti–Ti": 2.97}, "lowest_mixture_of_other_formulas": [{"formula": "Ti2N2F", "space_group": "I4/mmm", "share_of_atoms": 0.714, "formation_energy_eV_per_atom": -2.386, "structure_is_from": "Alexandria"}, {"formula": "TiF4", "space_group": "P-42_1m", "share_of_atoms": 0.238, "formation_energy_eV_per_atom": -3.656, "structure_is_from": "our own calculations"}, {"formula": "N2", "space_group": "P4_2/mnm", "share_of_atoms": 0.048, "formation_energy_eV_per_atom": -0.047, "structure_is_from": "the Materials Project"}], "energy_above_that_mixture_meV_per_atom": 60}, "notes_on_the_results": {"notes": ["Through its 4 N and 2 F, Ti shares edges with 6 Ti, and corners with 2 Ti (Ti–N–Ti 160°).", "The strongest bonds, judged by their lengths, form layers, and the shortest contact between those is F–F at 2.85 Å.", "The formation energy is relative to ω-Ti (lower in r²SCAN+rVV10 than its usual form), N₂ molecules and F₂ molecules.", "Another structure of this formula, one built by analogy with a form of ZrNF, in space group P4/nmm, lies 22 meV per atom below the crystal. That structure has a formation energy of −2.539 eV per atom and 11.4 Å³ per atom, and is listed with 12 atoms in its primitive cell. On its own mesh of k-points, that structure's gap is 0.8 eV in r²SCAN+rVV10 (a full calculation, which looks between those k-points, may find it up to 1 eV narrower, or closed).", "No lower state came from starting with parallel or opposed spins.", "The band gap is direct, at Γ. The valence bands are as high at the zone-boundary point k = (0, 0, 0.5), to within 0.01 eV. Here k is in the reciprocal axes of the conventional cell.", "At its size, the gap in r²SCAN+rVV10 is typically 20 to 40% too narrow, by our tests, and can be under half the real one."]}, "run_times": {"relaxation_and_ground_state": ["The learned potential PET-MAD, first guess at the structure, which DFT may not use (6 atoms): 13 s on 4 vCPUs (AMD EPYC).", "r²SCAN+rVV10 single point, 4 runs (6 atoms): from 3 s (180 k-points, light settings) to 12 s (576 k-points) on 4 vCPUs (AMD EPYC), summing to 29 s.", "r²SCAN+rVV10 relaxation (6 atoms, 240 k-points, 9 steps): 15 s on 4 vCPUs (AMD EPYC).", "r²SCAN+rVV10 relaxation (6 atoms, 540 k-points, 3 steps): 9 s on 16 vCPUs (AMD EPYC).", "r²SCAN+rVV10 single point with band energies, 2 runs (6 atoms, 320 k-points): 6 s (bands at 9 k-points) and 9 s (bands at 294 k-points) on 4 vCPUs (AMD EPYC).", "Together these used 7.2 vCPU-minutes."]}}